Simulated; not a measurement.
{"formula": "La5Ni2Au", "space_group": "I4/mcm", "property": "magnetic moments under pressure", "method": {"name": "r²SCAN, from cells of slightly less and more volume with the shape and atoms relaxed, at 0 K", "program": "dft", "known_error": "In our tests of r²SCAN on three strongly magnetic metals, the net moment's fall with pressure was within 12% of the measured one in two of them, but three times too small in YFe₂, and in 29 crystals whose d ln m/d ln V was 1 or more, another meta-GGA found no magnetic order in half, and typically differed by a factor of two in the rest."}, "notes": ["The values leave out spin–orbit coupling."], "caution": "Some of these results are doubtful; see the notes after them.", "structure": {"cell": {"a": 8.047, "c": 13.295}, "sites": [["La", "4c", 0, 0, 0], ["La", "16l", 0.1607, 0.6607, 0.139], ["Ni", "8h", 0.382, 0.882, 0], ["Au", "4a", 0, 0, 0.25]], "relaxed_in": "r²SCAN", "starting_structure": "a calculated one from the Alexandria database"}, "values": {"log_moment_slope_with_log_volume": null, "hydrostatic_bulk_modulus_GPa": 49.3}, "ground_state": {"method": "r²SCAN", "program": "dft", "energy_above_hull_meV_per_atom": 23, "magnetic_order": "ferromagnetic"}, "notes_on_the_results": {"notes": ["With 2% less and more volume (steps of 0.02 in ln V), and the shape and atoms relaxed, in the same magnetic order, the pressure changes by +1.02 and −0.95 GPa, which is a bulk modulus of 49.3 GPa. Each 1% of volume changes a by 0.27% and c by 0.46%.", "The integral of the spin density's size, which is 0.23 μB per atom, changes by −2.28% when squeezed and by +1.09% when stretched. Those make no single slope, as where the spin state changes. The squeezed side alone gives a d ln m/d ln V of 1.14 and the stretched side 0.54, and neither counts as a result.", "The remaining notes are on the crystal's structure and ground state.", "DFT often gives a metal weak moments that the real one lacks, so this one's may not be real."]}, "run_times": {"this_property": ["r²SCAN relaxation in a fixed cell, 5 runs (16 atoms, 200 k-points, spin-polarised): from 76 s (1 step) to 2.1 min (3 steps) on 16 vCPUs (Intel Xeon), summing to 8.0 min."]}}